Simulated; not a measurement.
{"material": "amorphous Ti₀.₉Ba₀.₁O₁.₉ on GaN", "family": "amorphous insulators on GaN and silicon carbide", "design": {"channel": "GaN", "host": "Ti", "guest": "Ba", "share": 0.1, "nitrogen": 0}, "what": "one periodic stack of amorphous Ti₀.₉Ba₀.₁O₁.₉ and GaN(0001), with two interfaces", "formula": "Ba4Ga120Ti34H18N120O81", "method": "Quenched from the melt with the learned potential PET-MAD, and partly relaxed in r²SCAN with the channel's inner planes held. The barriers use this stack's line-up, HSE06 edges for the channel, and dielectric-dependent PBE0 edges for the vibrating glass. The channel is two mirrored halves, whose backs are capped with hydrogen and face each other across a gap.", "check_against_measurements": {"summary": "Barriers for holes were compared with 18 photoemission values from three groups, mostly of simple oxides on GaN. A change of insulator within one group's values was 0.63 eV off, against 1.03 eV for predicting no change, but among the metal oxides alone it was hardly better than predicting no change. Barriers for electrons failed the same check (1.6 eV off, no better than no change), and oxynitrides, the interface's own dipole and the other properties are unchecked.", "properties": {"barrier for holes": {"bar": "missed, with an error in a change of 0.63 eV, where 0.5 was allowed and predicting no change gives 1.03", "least_change_taken_as_resolved": "0.65 eV"}}, "failed": {"barrier for electrons": "an error in a change of 1.63 eV, against a bar of 0.50 and 1.60 for predicting no change"}}, "known_limit": "Against 12 measured cases on GaN and SiC, ten of this method's conduction edges were within about 0.8 eV, as often high as low. MgO's was about 3 eV too low, and that of an oxide of Al and Ti 1.5 eV too high. So a change in the barrier for electrons between insulators was no better than predicting none.", "caveats": ["By our own rule, a cell is partly crystallised if its cations' strongest Bragg peak is over half a perfect crystal's. Glassy ones have 0.15 to 0.4 of it, and some lie between.", "The hybrid's gaps of these glasses can miss those of real films by about 2 eV either way. Silica's is 9.9 eV against a measured 8.9 (Afanas'ev and Stesmans, 2000), and MgO's barriers on GaN are 2.3 eV for holes and 0.1 for electrons, against a measured 1.2 and 2.8 (Supardan and colleagues, 2019)."], "against_photoemission": "This very pair wasn't compared. In the check's TiO₂ on GaN, the insulator's conduction edge over the channel's valence edge is 0.53 eV above one group's measured value, and the barrier for holes is 0.34 eV above one group's measured value. This design may miss by another amount.", "quench_ps": 14.1, "partly_crystallised": false, "strongest_bragg_peak_of_the_cations": 0.258, "barriers_ev": {"electrons": 0.661, "holes": 1.029}, "r2scan_gap_at_one_k_point_ev": 2.169, "largest_force_left_ev_angstrom": 0.044, "structure_from_learned_potential": {"lattice_angstrom": [[9.567, 5.524, 0.0], [-9.567, 5.524, 0.0], [0.0, 0.0, 46.359]], "sites_fractional": [["Ga", 0.0004, 0.5062, 0.6059], ["Ga", 0.1674, 0.8407, 0.6052], ["Ga", 0.0041, 0.0132, 0.6038], ["Ga", 0.1678, 0.3387, 0.6025], ["Ga", 0.3335, 0.669, 0.6056], ["Ga", 0.3331, 0.1699, 0.6045], ["Ga", 0.5007, 0.501, 0.6053], ["Ga", 0.6751, 0.8383, 0.6044], ["Ga", 0.4975, 0.0026, 0.6057], ["Ga", 0.6591, 0.3307, 0.608], ["Ga", 0.8358, 0.6698, 0.6055], ["Ga", 0.831, 0.1687, 0.6027], ["N", 0.1677, 0.6729, 0.5916], ["N", 0.3344, 0.0046, 0.5908], ["N", 0.1718, 0.1741, 0.5898], ["N", 0.338, 0.5058, 0.5908], ["N", 0.5037, 0.8365, 0.5931], ["N", 0.5002, 0.3357, 0.5911], ["N", 0.6681, 0.6678, 0.592], ["N", 0.8344, 0.0043, 0.5894], ["N", 0.6632, 0.1695, 0.5914], ["N", 0.8289, 0.4973, 0.5928], ["N", 0.9999, 0.8409, 0.592], ["N", 0.9981, 0.3378, 0.5912], ["Ga", 0.1669, 0.6675, 0.5495], ["Ga", 0.3336, 0.0008, 0.5491], ["Ga", 0.1677, 0.1674, 0.5484], ["Ga", 0.3348, 0.5012, 0.549], ["Ga", 0.5006, 0.8339, 0.5499], ["Ga", 0.5005, 0.3336, 0.5494], ["Ga", 0.6669, 0.6664, 0.5495], ["Ga", 0.8335, 0.0003, 0.5482], ["Ga", 0.6655, 0.1674, 0.5494], ["Ga", 0.832, 0.4986, 0.5501], ["Ga", 0.0001, 0.8343, 0.5495], ["Ga", 0.9995, 0.3342, 0.549], ["N", 0.0, 0.5, 0.5354], ["N", 0.1667, 0.8333, 0.5354], ["N", 0.0, 0.0, 0.5354], ["N", 0.1667, 0.3333, 0.5354], ["N", 0.3333, 0.6667, 0.5354], ["N", 0.3333, 0.1667, 0.5354], ["N", 0.5, 0.5, 0.5354], ["N", 0.6667, 0.8333, 0.5354], ["N", 0.5, 0.0, 0.5354], ["N", 0.6667, 0.3333, 0.5354], ["N", 0.8333, 0.6667, 0.5354], ["N", 0.8333, 0.1667, 0.5354], ["Ga", 0.0, 0.5, 0.4932], ["Ga", 0.1667, 0.8333, 0.4932], ["Ga", 0.0, 0.0, 0.4932], ["Ga", 0.1667, 0.3333, 0.4932], ["Ga", 0.3333, 0.6667, 0.4932], ["Ga", 0.3333, 0.1667, 0.4932], ["Ga", 0.5, 0.5, 0.4932], ["Ga", 0.6667, 0.8333, 0.4932], ["Ga", 0.5, 0.0, 0.4932], ["Ga", 0.6667, 0.3333, 0.4932], ["Ga", 0.8333, 0.6667, 0.4932], ["Ga", 0.8333, 0.1667, 0.4932], ["N", 0.1667, 0.6667, 0.4794], ["N", 0.3333, 1.0, 0.4794], ["N", 0.1667, 0.1667, 0.4794], ["N", 0.3333, 0.5, 0.4794], ["N", 0.5, 0.8333, 0.4794], ["N", 0.5, 0.3333, 0.4794], ["N", 0.6667, 0.6667, 0.4794], ["N", 0.8333, 1.0, 0.4794], ["N", 0.6667, 0.1667, 0.4794], ["N", 0.8333, 0.5, 0.4794], ["N", 0.0, 0.8333, 0.4794], ["N", 1.0, 0.3333, 0.4794], ["Ga", 0.1667, 0.6667, 0.4372], ["Ga", 0.3333, 1.0, 0.4372], ["Ga", 0.1667, 0.1667, 0.4372], ["Ga", 0.3333, 0.5, 0.4372], ["Ga", 0.5, 0.8333, 0.4372], ["Ga", 0.5, 0.3333, 0.4372], ["Ga", 0.6667, 0.6667, 0.4372], ["Ga", 0.8333, 1.0, 0.4372], ["Ga", 0.6667, 0.1667, 0.4372], ["Ga", 0.8333, 0.5, 0.4372], ["Ga", 0.0, 0.8333, 0.4372], ["Ga", 1.0, 0.3333, 0.4372], ["N", 0.0, 0.5, 0.4233], ["N", 0.1667, 0.8333, 0.4233], ["N", 0.0, 0.0, 0.4233], ["N", 0.1667, 0.3333, 0.4233], ["N", 0.3333, 0.6667, 0.4233], ["N", 0.3333, 0.1667, 0.4233], ["N", 0.5, 0.5, 0.4233], ["N", 0.6667, 0.8333, 0.4233], ["N", 0.5, 0.0, 0.4233], ["N", 0.6667, 0.3333, 0.4233], ["N", 0.8333, 0.6667, 0.4233], ["N", 0.8333, 0.1667, 0.4233], ["Ga", 0.0, 0.5, 0.3811], ["Ga", 0.1667, 0.8333, 0.3811], ["Ga", 0.0, 0.0, 0.3811], ["Ga", 0.1667, 0.3333, 0.3811], ["Ga", 0.3333, 0.6667, 0.3811], ["Ga", 0.3333, 0.1667, 0.3811], ["Ga", 0.5, 0.5, 0.3811], ["Ga", 0.6667, 0.8333, 0.3811], ["Ga", 0.5, 0.0, 0.3811], ["Ga", 0.6667, 0.3333, 0.3811], ["Ga", 0.8333, 0.6667, 0.3811], ["Ga", 0.8333, 0.1667, 0.3811], ["N", 0.1667, 0.6667, 0.3673], ["N", 0.3333, 1.0, 0.3673], ["N", 0.1667, 0.1667, 0.3673], ["N", 0.3333, 0.5, 0.3673], ["N", 0.5, 0.8333, 0.3673], ["N", 0.5, 0.3333, 0.3673], ["N", 0.6667, 0.6667, 0.3673], ["N", 0.8333, 1.0, 0.3673], ["N", 0.6667, 0.1667, 0.3673], ["N", 0.8333, 0.5, 0.3673], ["N", 0.0, 0.8333, 0.3673], ["N", 1.0, 0.3333, 0.3673], ["H", 0.3333, 1.0, 0.3453], ["H", 0.1667, 0.1667, 0.3453], ["H", 0.3333, 0.5, 0.3453], ["H", 0.5, 0.8333, 0.3453], ["H", 0.6667, 0.6667, 0.3453], ["H", 0.6667, 0.1667, 0.3453], ["H", 0.8333, 0.5, 0.3453], ["H", 0.0, 0.8333, 0.3453], ["H", 1.0, 0.3333, 0.3453], ["Ga", 0.9995, 0.4983, 0.0011], ["Ga", 0.1663, 0.8363, 0.9989], ["Ga", 0.9982, 0.0006, 0.0005], ["Ga", 0.1658, 0.3325, 0.0012], ["Ga", 0.3322, 0.6669, 0.0002], ["Ga", 0.3309, 0.1663, 0.9976], ["Ga", 0.4983, 0.4993, 0.9998], ["Ga", 0.6639, 0.8319, 0.9993], ["Ga", 0.4944, 0.001, 0.9984], ["Ga", 0.6654, 0.3354, 0.0008], ["Ga", 0.8378, 0.6692, 0.9998], ["Ga", 0.8286, 0.1628, 0.0003], ["N", 0.1645, 0.6686, 0.0134], ["N", 0.332, 0.0024, 0.0131], ["N", 0.1663, 0.1658, 0.0137], ["N", 0.3337, 0.5015, 0.0145], ["N", 0.497, 0.8352, 0.0133], ["N", 0.4971, 0.3317, 0.0135], ["N", 0.6669, 0.6661, 0.0127], ["N", 0.8305, 0.9987, 0.0138], ["N", 0.6624, 0.1651, 0.0136], ["N", 0.8344, 0.5016, 0.0143], ["N", 0.0014, 0.8357, 0.0145], ["N", 0.9964, 0.3286, 0.0143], ["Ga", 0.1665, 0.6675, 0.0557], ["Ga", 0.3334, 0.0007, 0.0553], ["Ga", 0.1672, 0.1663, 0.0557], ["Ga", 0.3338, 0.5005, 0.0561], ["Ga", 0.4997, 0.834, 0.0555], ["Ga", 0.4991, 0.3326, 0.0556], ["Ga", 0.6669, 0.6666, 0.0554], ["Ga", 0.8331, 0.9998, 0.0559], ["Ga", 0.6658, 0.166, 0.0557], ["Ga", 0.8336, 0.5005, 0.0561], ["Ga", 0.0006, 0.8336, 0.056], ["Ga", 0.9994, 0.3323, 0.0562], ["N", 0.0, 0.5, 0.0698], ["N", 0.1667, 0.8333, 0.0698], ["N", 0.0, 0.0, 0.0698], ["N", 0.1667, 0.3333, 0.0698], ["N", 0.3333, 0.6667, 0.0698], ["N", 0.3333, 0.1667, 0.0698], ["N", 0.5, 0.5, 0.0698], ["N", 0.6667, 0.8333, 0.0698], ["N", 0.5, 0.0, 0.0698], ["N", 0.6667, 0.3333, 0.0698], ["N", 0.8333, 0.6667, 0.0698], ["N", 0.8333, 0.1667, 0.0698], ["Ga", 0.0, 0.5, 0.112], ["Ga", 0.1667, 0.8333, 0.112], ["Ga", 0.0, 0.0, 0.112], ["Ga", 0.1667, 0.3333, 0.112], ["Ga", 0.3333, 0.6667, 0.112], ["Ga", 0.3333, 0.1667, 0.112], ["Ga", 0.5, 0.5, 0.112], ["Ga", 0.6667, 0.8333, 0.112], ["Ga", 0.5, 0.0, 0.112], ["Ga", 0.6667, 0.3333, 0.112], ["Ga", 0.8333, 0.6667, 0.112], ["Ga", 0.8333, 0.1667, 0.112], ["N", 0.1667, 0.6667, 0.1259], ["N", 0.3333, 1.0, 0.1259], ["N", 0.1667, 0.1667, 0.1259], ["N", 0.3333, 0.5, 0.1259], ["N", 0.5, 0.8333, 0.1259], ["N", 0.5, 0.3333, 0.1259], ["N", 0.6667, 0.6667, 0.1259], ["N", 0.8333, 1.0, 0.1259], ["N", 0.6667, 0.1667, 0.1259], ["N", 0.8333, 0.5, 0.1259], ["N", 0.0, 0.8333, 0.1259], ["N", 1.0, 0.3333, 0.1259], ["Ga", 0.1667, 0.6667, 0.1681], ["Ga", 0.3333, 1.0, 0.1681], ["Ga", 0.1667, 0.1667, 0.1681], ["Ga", 0.3333, 0.5, 0.1681], ["Ga", 0.5, 0.8333, 0.1681], ["Ga", 0.5, 0.3333, 0.1681], ["Ga", 0.6667, 0.6667, 0.1681], ["Ga", 0.8333, 1.0, 0.1681], ["Ga", 0.6667, 0.1667, 0.1681], ["Ga", 0.8333, 0.5, 0.1681], ["Ga", 0.0, 0.8333, 0.1681], ["Ga", 1.0, 0.3333, 0.1681], ["N", 0.0, 0.5, 0.1819], ["N", 0.1667, 0.8333, 0.1819], ["N", 0.0, 0.0, 0.1819], ["N", 0.1667, 0.3333, 0.1819], ["N", 0.3333, 0.6667, 0.1819], ["N", 0.3333, 0.1667, 0.1819], ["N", 0.5, 0.5, 0.1819], ["N", 0.6667, 0.8333, 0.1819], ["N", 0.5, 0.0, 0.1819], ["N", 0.6667, 0.3333, 0.1819], ["N", 0.8333, 0.6667, 0.1819], ["N", 0.8333, 0.1667, 0.1819], ["Ga", 0.0, 0.5, 0.2241], ["Ga", 0.1667, 0.8333, 0.2241], ["Ga", 0.0, 0.0, 0.2241], ["Ga", 0.1667, 0.3333, 0.2241], ["Ga", 0.3333, 0.6667, 0.2241], ["Ga", 0.3333, 0.1667, 0.2241], ["Ga", 0.5, 0.5, 0.2241], ["Ga", 0.6667, 0.8333, 0.2241], ["Ga", 0.5, 0.0, 0.2241], ["Ga", 0.6667, 0.3333, 0.2241], ["Ga", 0.8333, 0.6667, 0.2241], ["Ga", 0.8333, 0.1667, 0.2241], ["N", 0.1667, 0.6667, 0.2379], ["N", 0.3333, 1.0, 0.2379], ["N", 0.1667, 0.1667, 0.2379], ["N", 0.3333, 0.5, 0.2379], ["N", 0.5, 0.8333, 0.2379], ["N", 0.5, 0.3333, 0.2379], ["N", 0.6667, 0.6667, 0.2379], ["N", 0.8333, 1.0, 0.2379], ["N", 0.6667, 0.1667, 0.2379], ["N", 0.8333, 0.5, 0.2379], ["N", 0.0, 0.8333, 0.2379], ["N", 1.0, 0.3333, 0.2379], ["H", 0.3333, 1.0, 0.2599], ["H", 0.1667, 0.1667, 0.2599], ["H", 0.3333, 0.5, 0.2599], ["H", 0.5, 0.8333, 0.2599], ["H", 0.6667, 0.6667, 0.2599], ["H", 0.6667, 0.1667, 0.2599], ["H", 0.8333, 0.5, 0.2599], ["H", 0.0, 0.8333, 0.2599], ["H", 1.0, 0.3333, 0.2599], ["O", 0.2446, 0.0435, 0.6994], ["Ti", 0.839, 0.0161, 0.6619], ["O", 0.4589, 0.9578, 0.8015], ["O", 0.6934, 0.3568, 0.9617], ["O", 0.328, 0.8433, 0.9111], ["O", 0.3119, 0.3409, 0.686], ["O", 0.3485, 0.8412, 0.8535], ["O", 0.7017, 0.999, 0.6881], ["O", 0.9844, 0.7943, 0.6972], ["O", 0.4963, 0.2856, 0.71], ["O", 0.2588, 0.7946, 0.6894], ["O", 0.4256, 0.1659, 0.8301], ["O", 0.6747, 0.2362, 0.7862], ["Ti", 0.3392, 0.3389, 0.9413], ["O", 0.0869, 0.7379, 0.8694], ["Ti", 0.0321, 0.8594, 0.8804], ["O", 0.7814, 0.2876, 0.6863], ["O", 0.736, 0.8524, 0.6434], ["Ti", 0.3004, 0.4344, 0.7312], ["O", 0.4302, 0.0446, 0.751], ["O", 0.2708, 0.4425, 0.9156], ["Ti", 0.8259, 0.33, 0.9446], ["O", 0.1232, 0.5701, 0.9107], ["O", 0.6572, 0.9783, 0.9066], ["Ti", 0.1405, 0.2405, 0.6706], ["Ti", 0.885, 0.8619, 0.826], ["Ti", 0.5322, 0.5624, 0.7733], ["O", 0.3282, 0.176, 0.9571], ["O", 0.6063, 0.2898, 0.6477], ["O", 0.3123, 0.6011, 0.8702], ["O", 0.6246, 0.7479, 0.7683], ["Ti", 0.7886, 0.4464, 0.7847], ["Ti", 0.4316, 0.2396, 0.87], ["O", 0.2876, 0.5631, 0.7], ["Ba", 0.5464, 0.6971, 0.6844], ["O", 0.6639, 0.499, 0.7642], ["O", 0.3392, 0.4693, 0.7712], ["Ti", 0.9217, 0.3659, 0.7108], ["O", 0.1762, 0.894, 0.8052], ["Ti", 0.9196, 0.6309, 0.6771], ["O", 0.8957, 0.7896, 0.9071], ["Ti", 0.2359, 0.6847, 0.7209], ["O", 0.0353, 0.5591, 0.699], ["Ti", 0.6416, 0.9831, 0.9428], ["O", 0.5428, 0.5401, 0.8127], ["O", 0.0128, 0.0972, 0.6394], ["Ti", 0.6468, 0.5387, 0.843], ["Ti", 0.1776, 0.5049, 0.9415], ["O", 0.7959, 0.1511, 0.9593], ["Ti", 0.5312, 0.9805, 0.7336], ["O", 0.7526, 0.8984, 0.8175], ["Ti", 0.2984, 0.831, 0.8179], ["O", 0.221, 0.6467, 0.8048], ["O", 0.1713, 0.7435, 0.7526], ["Ti", 0.6552, 0.4382, 0.7254], ["O", 0.5534, 0.5895, 0.873], ["O", 0.3222, 0.6486, 0.6452], ["O", 0.314, 0.3184, 0.8562], ["O", 0.0026, 0.4608, 0.9615], ["Ba", 0.5782, 0.8391, 0.862], ["O", 0.7852, 0.1302, 0.6417], ["O", 0.4854, 0.0047, 0.9569], ["O", 0.3242, 0.1899, 0.6447], ["Ti", 0.4848, 0.1368, 0.795], ["Ti", 0.3322, 0.9896, 0.9282], ["O", 0.5049, 0.0513, 0.6982], ["Ti", 0.3642, 0.4707, 0.8803], ["O", 0.9865, 0.9859, 0.9609], ["O", 0.6484, 0.8421, 0.9602], ["O", 0.188, 0.8884, 0.6436], ["O", 0.141, 0.9798, 0.7493], ["O", 0.9203, 0.848, 0.7872], ["Ti", 0.8355, 0.2005, 0.7716], ["O", 0.5155, 0.4858, 0.6455], ["O", 0.3048, 0.6476, 0.961], ["Ti", 0.4678, 0.3269, 0.6651], ["O", 0.4858, 0.4761, 0.96], ["Ti", 0.0974, 0.5651, 0.7765], ["O", 0.7935, 0.4018, 0.7368], ["O", 0.48, 0.0044, 0.6458], ["O", 0.1826, 0.3431, 0.9617], ["O", 0.6876, 0.0184, 0.7569], ["Ti", 0.0304, 0.9558, 0.7149], ["Ba", 0.6965, 0.5279, 0.9193], ["O", 0.3996, 0.2215, 0.7733], ["O", 0.813, 0.7071, 0.8485], ["O", 0.4938, 0.519, 0.7288], ["Ti", 0.6444, 0.1213, 0.6703], ["O", 0.9574, 0.6243, 0.7795], ["Ti", 0.2245, 0.7031, 0.8847], ["O", 0.1728, 0.3759, 0.6415], ["Ti", 0.0042, 0.8557, 0.9428], ["O", 0.9181, 0.111, 0.7858], ["O", 0.6053, 0.3816, 0.8655], ["O", 0.877, 0.6908, 0.961], ["Ti", 0.3105, 0.9578, 0.6721], ["O", 0.2338, 0.2462, 0.7366], ["O", 0.1516, 0.9561, 0.9103], ["O", 0.417, 0.112, 0.8976], ["Ti", 0.0737, 0.8257, 0.774], ["O", 0.156, 0.5057, 0.7448], ["O", 0.9408, 0.3912, 0.7871], ["Ti", 0.335, 0.1505, 0.7353], ["O", 0.8125, 0.3649, 0.9103], ["O", 0.0272, 0.9761, 0.8505], ["Ba", 0.2116, 0.2323, 0.8046], ["O", 0.7416, 0.5463, 0.6945], ["O", 0.9969, 0.068, 0.6906], ["Ti", 0.7889, 0.915, 0.7707], ["O", 0.4292, 0.7956, 0.7301], ["O", 0.9155, 0.2421, 0.737], ["O", 0.8712, 0.9106, 0.7367], ["O", 0.1741, 0.8716, 0.9593], ["O", 0.8686, 0.667, 0.6442], ["O", 0.4219, 0.3479, 0.9055], ["Ti", 0.1654, 0.5199, 0.6648], ["O", 0.7442, 0.4745, 0.8181], ["O", 0.0567, 0.3334, 0.6875], ["O", 0.0225, 0.5319, 0.6457]]}, "structure_after_r2scan": {"lattice_angstrom": [[9.567, 5.524, 0.0], [-9.567, 5.524, 0.0], [0.0, 0.0, 46.359]], "sites_fractional": [["Ga", 0.0003, 0.5052, 0.6069], ["Ga", 0.1663, 0.838, 0.6055], ["Ga", 0.0017, 0.0122, 0.6046], ["Ga", 0.1672, 0.3375, 0.603], ["Ga", 0.3326, 0.6666, 0.6056], ["Ga", 0.332, 0.1669, 0.6039], ["Ga", 0.4993, 0.4975, 0.606], ["Ga", 0.6732, 0.8361, 0.6051], ["Ga", 0.4944, 0.9985, 0.6039], ["Ga", 0.6597, 0.3294, 0.6065], ["Ga", 0.8356, 0.6688, 0.6063], ["Ga", 0.8298, 0.1647, 0.604], ["N", 0.1664, 0.6701, 0.5917], ["N", 0.3308, 0.0015, 0.5901], ["N", 0.17, 0.1725, 0.5901], ["N", 0.3375, 0.5035, 0.5909], ["N", 0.5024, 0.8331, 0.5925], ["N", 0.4994, 0.3336, 0.591], ["N", 0.667, 0.6654, 0.5926], ["N", 0.8321, 0.0017, 0.5898], ["N", 0.6635, 0.167, 0.5912], ["N", 0.8299, 0.4974, 0.5929], ["N", 0.999, 0.84, 0.5925], ["N", 0.9964, 0.3357, 0.5921], ["Ga", 0.1666, 0.6671, 0.5496], ["Ga", 0.3327, 0.0001, 0.5487], ["Ga", 0.1673, 0.1672, 0.5486], ["Ga", 0.3348, 0.5009, 0.5491], ["Ga", 0.5005, 0.833, 0.5497], ["Ga", 0.5003, 0.3335, 0.5492], ["Ga", 0.6667, 0.6662, 0.5499], ["Ga", 0.8332, 0.0001, 0.5485], ["Ga", 0.6662, 0.1672, 0.5492], ["Ga", 0.8327, 0.4991, 0.5501], ["Ga", 1.0, 0.8344, 0.5498], ["Ga", 0.9991, 0.334, 0.5495], ["N", 0.0, 0.5, 0.5354], ["N", 0.1667, 0.8333, 0.5354], ["N", 0.0, 0.0, 0.5354], ["N", 0.1667, 0.3333, 0.5354], ["N", 0.3333, 0.6667, 0.5354], ["N", 0.3333, 0.1667, 0.5354], ["N", 0.5, 0.5, 0.5354], ["N", 0.6667, 0.8333, 0.5354], ["N", 0.5, 0.0, 0.5354], ["N", 0.6667, 0.3333, 0.5354], ["N", 0.8333, 0.6667, 0.5354], ["N", 0.8333, 0.1667, 0.5354], ["Ga", 0.0, 0.5, 0.4932], ["Ga", 0.1667, 0.8333, 0.4932], ["Ga", 0.0, 0.0, 0.4932], ["Ga", 0.1667, 0.3333, 0.4932], ["Ga", 0.3333, 0.6667, 0.4932], ["Ga", 0.3333, 0.1667, 0.4932], ["Ga", 0.5, 0.5, 0.4932], ["Ga", 0.6667, 0.8333, 0.4932], ["Ga", 0.5, 0.0, 0.4932], ["Ga", 0.6667, 0.3333, 0.4932], ["Ga", 0.8333, 0.6667, 0.4932], ["Ga", 0.8333, 0.1667, 0.4932], ["N", 0.1667, 0.6667, 0.4794], ["N", 0.3333, 1.0, 0.4794], ["N", 0.1667, 0.1667, 0.4794], ["N", 0.3333, 0.5, 0.4794], ["N", 0.5, 0.8333, 0.4794], ["N", 0.5, 0.3333, 0.4794], ["N", 0.6667, 0.6667, 0.4794], ["N", 0.8333, 1.0, 0.4794], ["N", 0.6667, 0.1667, 0.4794], ["N", 0.8333, 0.5, 0.4794], ["N", 0.0, 0.8333, 0.4794], ["N", 1.0, 0.3333, 0.4794], ["Ga", 0.1667, 0.6667, 0.4372], ["Ga", 0.3333, 1.0, 0.4372], ["Ga", 0.1667, 0.1667, 0.4372], ["Ga", 0.3333, 0.5, 0.4372], ["Ga", 0.5, 0.8333, 0.4372], ["Ga", 0.5, 0.3333, 0.4372], ["Ga", 0.6667, 0.6667, 0.4372], ["Ga", 0.8333, 1.0, 0.4372], ["Ga", 0.6667, 0.1667, 0.4372], ["Ga", 0.8333, 0.5, 0.4372], ["Ga", 0.0, 0.8333, 0.4372], ["Ga", 1.0, 0.3333, 0.4372], ["N", 0.0, 0.5, 0.4233], ["N", 0.1667, 0.8333, 0.4233], ["N", 0.0, 0.0, 0.4233], ["N", 0.1667, 0.3333, 0.4233], ["N", 0.3333, 0.6667, 0.4233], ["N", 0.3333, 0.1667, 0.4233], ["N", 0.5, 0.5, 0.4233], ["N", 0.6667, 0.8333, 0.4233], ["N", 0.5, 0.0, 0.4233], ["N", 0.6667, 0.3333, 0.4233], ["N", 0.8333, 0.6667, 0.4233], ["N", 0.8333, 0.1667, 0.4233], ["Ga", 0.0, 0.5, 0.3811], ["Ga", 0.1667, 0.8333, 0.3811], ["Ga", 0.0, 0.0, 0.3811], ["Ga", 0.1667, 0.3333, 0.3811], ["Ga", 0.3333, 0.6667, 0.3811], ["Ga", 0.3333, 0.1667, 0.3811], ["Ga", 0.5, 0.5, 0.3811], ["Ga", 0.6667, 0.8333, 0.3811], ["Ga", 0.5, 0.0, 0.3811], ["Ga", 0.6667, 0.3333, 0.3811], ["Ga", 0.8333, 0.6667, 0.3811], ["Ga", 0.8333, 0.1667, 0.3811], ["N", 0.1667, 0.6667, 0.3673], ["N", 0.3333, 1.0, 0.3673], ["N", 0.1667, 0.1667, 0.3673], ["N", 0.3333, 0.5, 0.3673], ["N", 0.5, 0.8333, 0.3673], ["N", 0.5, 0.3333, 0.3673], ["N", 0.6667, 0.6667, 0.3673], ["N", 0.8333, 1.0, 0.3673], ["N", 0.6667, 0.1667, 0.3673], ["N", 0.8333, 0.5, 0.3673], ["N", 0.0, 0.8333, 0.3673], ["N", 1.0, 0.3333, 0.3673], ["H", 0.3333, 1.0, 0.3453], ["H", 0.1667, 0.1667, 0.3453], ["H", 0.3333, 0.5, 0.3453], ["H", 0.5, 0.8333, 0.3453], ["H", 0.6667, 0.6667, 0.3453], ["H", 0.6667, 0.1667, 0.3453], ["H", 0.8333, 0.5, 0.3453], ["H", 0.0, 0.8333, 0.3453], ["H", 1.0, 0.3333, 0.3453], ["Ga", 0.0017, 0.4972, 0.0009], ["Ga", 0.1687, 0.8352, 0.9992], ["Ga", 0.0003, 0.9991, 0.0002], ["Ga", 0.1673, 0.3308, 0.0014], ["Ga", 0.3336, 0.6649, 0.0002], ["Ga", 0.3327, 0.1655, 0.9984], ["Ga", 0.4998, 0.4976, 0.0001], ["Ga", 0.6655, 0.8303, 0.9996], ["Ga", 0.4964, 0.9994, 0.9987], ["Ga", 0.6676, 0.3342, 0.001], ["Ga", 0.8403, 0.6681, 0.0], ["Ga", 0.8303, 0.1613, 0.0006], ["N", 0.1666, 0.6671, 0.0133], ["N", 0.3342, 0.0012, 0.0133], ["N", 0.1673, 0.1644, 0.0139], ["N", 0.3351, 0.4998, 0.0145], ["N", 0.4986, 0.8335, 0.0133], ["N", 0.4995, 0.3309, 0.0138], ["N", 0.6689, 0.6647, 0.0127], ["N", 0.8325, 0.9972, 0.0138], ["N", 0.6642, 0.1638, 0.0137], ["N", 0.8369, 0.5004, 0.0143], ["N", 0.0039, 0.835, 0.0146], ["N", 0.998, 0.3277, 0.0143], ["Ga", 0.1667, 0.6673, 0.0557], ["Ga", 0.3337, 0.0005, 0.0555], ["Ga", 0.167, 0.166, 0.0558], ["Ga", 0.3339, 0.5003, 0.0562], ["Ga", 0.4997, 0.8338, 0.0555], ["Ga", 0.4994, 0.3326, 0.0557], ["Ga", 0.6671, 0.6664, 0.0554], ["Ga", 0.8335, 0.9997, 0.0559], ["Ga", 0.6658, 0.1659, 0.0558], ["Ga", 0.834, 0.5005, 0.0561], ["Ga", 0.0009, 0.8337, 0.056], ["Ga", 0.9996, 0.3323, 0.0562], ["N", 0.0, 0.5, 0.0698], ["N", 0.1667, 0.8333, 0.0698], ["N", 0.0, 0.0, 0.0698], ["N", 0.1667, 0.3333, 0.0698], ["N", 0.3333, 0.6667, 0.0698], ["N", 0.3333, 0.1667, 0.0698], ["N", 0.5, 0.5, 0.0698], ["N", 0.6667, 0.8333, 0.0698], ["N", 0.5, 0.0, 0.0698], ["N", 0.6667, 0.3333, 0.0698], ["N", 0.8333, 0.6667, 0.0698], ["N", 0.8333, 0.1667, 0.0698], ["Ga", 0.0, 0.5, 0.112], ["Ga", 0.1667, 0.8333, 0.112], ["Ga", 0.0, 0.0, 0.112], ["Ga", 0.1667, 0.3333, 0.112], ["Ga", 0.3333, 0.6667, 0.112], ["Ga", 0.3333, 0.1667, 0.112], ["Ga", 0.5, 0.5, 0.112], ["Ga", 0.6667, 0.8333, 0.112], ["Ga", 0.5, 0.0, 0.112], ["Ga", 0.6667, 0.3333, 0.112], ["Ga", 0.8333, 0.6667, 0.112], ["Ga", 0.8333, 0.1667, 0.112], ["N", 0.1667, 0.6667, 0.1259], ["N", 0.3333, 1.0, 0.1259], ["N", 0.1667, 0.1667, 0.1259], ["N", 0.3333, 0.5, 0.1259], ["N", 0.5, 0.8333, 0.1259], ["N", 0.5, 0.3333, 0.1259], ["N", 0.6667, 0.6667, 0.1259], ["N", 0.8333, 1.0, 0.1259], ["N", 0.6667, 0.1667, 0.1259], ["N", 0.8333, 0.5, 0.1259], ["N", 0.0, 0.8333, 0.1259], ["N", 1.0, 0.3333, 0.1259], ["Ga", 0.1667, 0.6667, 0.1681], ["Ga", 0.3333, 1.0, 0.1681], ["Ga", 0.1667, 0.1667, 0.1681], ["Ga", 0.3333, 0.5, 0.1681], ["Ga", 0.5, 0.8333, 0.1681], ["Ga", 0.5, 0.3333, 0.1681], ["Ga", 0.6667, 0.6667, 0.1681], ["Ga", 0.8333, 1.0, 0.1681], ["Ga", 0.6667, 0.1667, 0.1681], ["Ga", 0.8333, 0.5, 0.1681], ["Ga", 0.0, 0.8333, 0.1681], ["Ga", 1.0, 0.3333, 0.1681], ["N", 0.0, 0.5, 0.1819], ["N", 0.1667, 0.8333, 0.1819], ["N", 0.0, 0.0, 0.1819], ["N", 0.1667, 0.3333, 0.1819], ["N", 0.3333, 0.6667, 0.1819], ["N", 0.3333, 0.1667, 0.1819], ["N", 0.5, 0.5, 0.1819], ["N", 0.6667, 0.8333, 0.1819], ["N", 0.5, 0.0, 0.1819], ["N", 0.6667, 0.3333, 0.1819], ["N", 0.8333, 0.6667, 0.1819], ["N", 0.8333, 0.1667, 0.1819], ["Ga", 0.0, 0.5, 0.2241], ["Ga", 0.1667, 0.8333, 0.2241], ["Ga", 0.0, 0.0, 0.2241], ["Ga", 0.1667, 0.3333, 0.2241], ["Ga", 0.3333, 0.6667, 0.2241], ["Ga", 0.3333, 0.1667, 0.2241], ["Ga", 0.5, 0.5, 0.2241], ["Ga", 0.6667, 0.8333, 0.2241], ["Ga", 0.5, 0.0, 0.2241], ["Ga", 0.6667, 0.3333, 0.2241], ["Ga", 0.8333, 0.6667, 0.2241], ["Ga", 0.8333, 0.1667, 0.2241], ["N", 0.1667, 0.6667, 0.2379], ["N", 0.3333, 1.0, 0.2379], ["N", 0.1667, 0.1667, 0.2379], ["N", 0.3333, 0.5, 0.2379], ["N", 0.5, 0.8333, 0.2379], ["N", 0.5, 0.3333, 0.2379], ["N", 0.6667, 0.6667, 0.2379], ["N", 0.8333, 1.0, 0.2379], ["N", 0.6667, 0.1667, 0.2379], ["N", 0.8333, 0.5, 0.2379], ["N", 0.0, 0.8333, 0.2379], ["N", 1.0, 0.3333, 0.2379], ["H", 0.3333, 1.0, 0.2599], ["H", 0.1667, 0.1667, 0.2599], ["H", 0.3333, 0.5, 0.2599], ["H", 0.5, 0.8333, 0.2599], ["H", 0.6667, 0.6667, 0.2599], ["H", 0.6667, 0.1667, 0.2599], ["H", 0.8333, 0.5, 0.2599], ["H", 0.0, 0.8333, 0.2599], ["H", 1.0, 0.3333, 0.2599], ["O", 0.2579, 0.033, 0.6989], ["Ti", 0.828, 0.0087, 0.6652], ["O", 0.4698, 0.9481, 0.8003], ["O", 0.698, 0.3543, 0.962], ["O", 0.3361, 0.8293, 0.9112], ["O", 0.3061, 0.3219, 0.6864], ["O", 0.3601, 0.8348, 0.8533], ["O", 0.7067, 0.9751, 0.6942], ["O", 0.9982, 0.7865, 0.6975], ["O", 0.5074, 0.2775, 0.7082], ["O", 0.2677, 0.7812, 0.6901], ["O", 0.4474, 0.1577, 0.8322], ["O", 0.6951, 0.2275, 0.7879], ["Ti", 0.3427, 0.3336, 0.9417], ["O", 0.0951, 0.7274, 0.8692], ["Ti", 0.0413, 0.849, 0.8805], ["O", 0.7798, 0.2735, 0.6883], ["O", 0.7283, 0.8509, 0.6443], ["Ti", 0.3127, 0.4161, 0.7336], ["O", 0.4682, 0.0456, 0.7443], ["O", 0.277, 0.4342, 0.9154], ["Ti", 0.8304, 0.3269, 0.945], ["O", 0.1282, 0.5589, 0.9098], ["O", 0.6651, 0.9735, 0.9068], ["Ti", 0.1298, 0.2286, 0.6699], ["Ti", 0.8957, 0.8492, 0.8262], ["Ti", 0.5496, 0.5531, 0.774], ["O", 0.3287, 0.1741, 0.9583], ["O", 0.6119, 0.2847, 0.6466], ["O", 0.3227, 0.5924, 0.8702], ["O", 0.6431, 0.7388, 0.7677], ["Ti", 0.8034, 0.4356, 0.785], ["Ti", 0.4461, 0.2332, 0.8721], ["O", 0.2916, 0.5482, 0.6994], ["Ba", 0.5542, 0.683, 0.685], ["O", 0.6708, 0.4801, 0.7652], ["O", 0.3569, 0.4527, 0.773], ["Ti", 0.9239, 0.3593, 0.7119], ["O", 0.1882, 0.8841, 0.8057], ["Ti", 0.9333, 0.6267, 0.676], ["O", 0.9041, 0.7825, 0.9073], ["Ti", 0.2555, 0.677, 0.7218], ["O", 0.0442, 0.5492, 0.7007], ["Ti", 0.6462, 0.9787, 0.9429], ["O", 0.5619, 0.5376, 0.8133], ["O", 0.0029, 0.098, 0.6394], ["Ti", 0.6607, 0.5281, 0.8438], ["Ti", 0.1827, 0.4977, 0.9414], ["O", 0.798, 0.1471, 0.9597], ["Ti", 0.5696, 0.9744, 0.727], ["O", 0.7651, 0.8884, 0.8171], ["Ti", 0.3107, 0.8211, 0.8177], ["O", 0.2346, 0.6353, 0.8065], ["O", 0.1927, 0.7361, 0.7539], ["Ti", 0.6625, 0.4274, 0.7253], ["O", 0.5624, 0.5795, 0.8734], ["O", 0.3209, 0.646, 0.645], ["O", 0.3287, 0.3074, 0.8563], ["O", 0.0078, 0.4587, 0.9615], ["Ba", 0.5907, 0.8311, 0.8623], ["O", 0.775, 0.1228, 0.6432], ["O", 0.488, 0.9976, 0.9573], ["O", 0.3237, 0.1762, 0.6441], ["Ti", 0.5055, 0.1292, 0.7978], ["Ti", 0.3369, 0.9734, 0.9283], ["O", 0.5141, 0.0413, 0.6929], ["Ti", 0.3733, 0.4603, 0.8802], ["O", 0.9943, 0.9823, 0.9606], ["O", 0.6532, 0.838, 0.9604], ["O", 0.1813, 0.8664, 0.6445], ["O", 0.1618, 0.9675, 0.7487], ["O", 0.9385, 0.8424, 0.7878], ["Ti", 0.8524, 0.1936, 0.7719], ["O", 0.5091, 0.4729, 0.6461], ["O", 0.3084, 0.641, 0.9609], ["Ti", 0.4494, 0.3132, 0.6668], ["O", 0.4872, 0.4726, 0.9603], ["Ti", 0.1151, 0.5581, 0.7773], ["O", 0.8001, 0.3884, 0.7384], ["O", 0.4724, 0.9979, 0.643], ["O", 0.1841, 0.3379, 0.9618], ["O", 0.7079, 0.01, 0.7564], ["Ti", 0.0461, 0.9493, 0.7146], ["Ba", 0.7007, 0.5245, 0.9202], ["O", 0.4063, 0.188, 0.7746], ["O", 0.8241, 0.6972, 0.8498], ["O", 0.5076, 0.5046, 0.729], ["Ti", 0.6378, 0.1463, 0.6648], ["O", 0.972, 0.6152, 0.7791], ["Ti", 0.2324, 0.6913, 0.8842], ["O", 0.1799, 0.375, 0.642], ["Ti", 0.011, 0.8511, 0.9428], ["O", 0.9343, 0.1043, 0.7864], ["O", 0.6203, 0.3748, 0.8675], ["O", 0.8835, 0.6881, 0.9614], ["Ti", 0.3145, 0.9411, 0.6714], ["O", 0.2537, 0.2346, 0.7378], ["O", 0.161, 0.9479, 0.9101], ["O", 0.4296, 0.1038, 0.8993], ["Ti", 0.0873, 0.8152, 0.7741], ["O", 0.1835, 0.5031, 0.7467], ["O", 0.9582, 0.3849, 0.7875], ["Ti", 0.3546, 0.124, 0.7356], ["O", 0.8171, 0.3614, 0.9107], ["O", 0.0375, 0.9653, 0.8504], ["Ba", 0.2192, 0.2055, 0.8054], ["O", 0.7606, 0.5383, 0.6958], ["O", 0.0021, 0.0547, 0.6898], ["Ti", 0.8033, 0.9085, 0.771], ["O", 0.4525, 0.7902, 0.7279], ["O", 0.9363, 0.2421, 0.7376], ["O", 0.8953, 0.9062, 0.7378], ["O", 0.1798, 0.8646, 0.9593], ["O", 0.8653, 0.6628, 0.6451], ["O", 0.4295, 0.3395, 0.906], ["Ti", 0.1714, 0.5171, 0.6658], ["O", 0.7575, 0.4651, 0.8186], ["O", 0.0495, 0.3198, 0.6863], ["O", 0.0213, 0.5298, 0.6471]]}, "definitions": "The barrier for holes is the channel's valence edge less the insulator's, and that for electrons is the insulator's conduction edge less the channel's. By our own rule, the glass's valence edge passes over one filled level for every 20 anions, which in oxides usually puts it 0.2 to 0.7 eV under the highest, and with nitrogen can put it further. Its conduction edge passes over up to as many empty levels that are spread over fewer than ten atoms.", "run_times": ["r²SCAN and HSE06 on the channel's crystal (4 atoms): 11 s on 16 vCPUs (Intel Xeon).", "melt, quench and vibrations of the glass with PET-MAD, 6 runs (104 atoms): 727 to 1,885 s each on 4 vCPUs (AMD EPYC, Intel Xeon).", "r²SCAN relaxation of the glass in the DFT code, 6 runs (104 atoms): 134 to 564 s each on 16 vCPUs (AMD EPYC, Intel Xeon).", "levels of the glass in the DFT code, once with HSE06 and twice with dielectric-dependent PBE0, 6 runs (104 atoms): 383 to 716 s each on 16 vCPUs (AMD EPYC, Intel Xeon).", "melt and quench of the insulator on the channel with PET-MAD, 10 runs (287 atoms): 811 to 1,988 s each on 16 vCPUs (AMD EPYC, Intel Xeon).", "r²SCAN relaxation of the stack in the DFT code, 10 runs (377 atoms): 428 to 2,160 s each on 16 vCPUs (AMD EPYC, Intel Xeon)."]}